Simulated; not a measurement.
{"formula": "NaTeF6", "space_group": "P312", "property": "effective masses", "method": {"name": "r²SCAN without spin–orbit coupling or phonons, as the bare bands' conductivity masses, averaged over each edge's carriers at 300 K", "program": "The DFT code and BoltzTraP2 26.3.1"}, "notes": ["A carrier's mass is the harmonic mean over directions.", "The distance to the next band is the least at one k-point, among the states within 0.1 eV of the edge.", "The masses are averaged over magnetic domains.", "The moments are held in their order, which a real crystal may have lost at 300 K. Another order, even of nearly the same energy, can halve or double a heavy mass.", "The remaining notes are on the crystal's structure and ground state.", "r²SCAN can choose the wrong magnetic order, or give one to a crystal that really has none."], "caution": "Some of these results are doubtful; see the notes after them.", "values": {"electron_mass_mₑ": 7.4, "electron_masses_by_direction_mₑ": {"in the ab plane": 7.0, "along c": 8.3}, "electron_density_of_states_mass_mₑ": 8.2, "effective_density_of_conduction_states_at_300_K_per_cm3": 5.9e+20, "distance_to_the_next_conduction_band_of_its_spin_eV": 4.47, "hole_mass_mₑ": 7.8, "hole_masses_by_direction_mₑ": {"in the ab plane": 7.0, "along c": 10}, "hole_density_of_states_mass_mₑ": 8.5, "effective_density_of_valence_states_at_300_K_per_cm3": 6.2e+20, "distance_to_the_next_valence_band_of_its_spin_eV": "over 3"}, "structure": {"cell": {"a": 5.233, "c": 5.134}, "sites": [["Na", "1a", 0, 0, 0], ["Te", "1d", "1/3", "2/3", 0.5], ["F", "6l", 0.0327, 0.3604, 0.2763]], "relaxed_in": "r²SCAN", "starting_structure": "a calculated one from the Alexandria database"}, "ground_state": {"method": "r²SCAN", "program": "dft", "energy_above_hull_meV_per_atom": 96, "magnetic_order": "antiferromagnetic"}, "notes_on_the_results": {"notes": ["Holes: 6.97 mₑ in the ab plane and 10.5 along c, with a harmonic mean of 7.84. Their density-of-states mass, with all bands and valleys, is 8.51 mₑ. At the edge's own wavevector, the next band of its spin lies 3.87 eV lower. Among the states within 0.1 eV of the edge, that vertical distance falls to about 3.75 eV.", "The gap of these bands, 0.61 eV, is well under HSE06's, 1.54, so their edges may be other states than the real ones, or have other shapes.", "The magnetic cell is twice as large as the crystal's primitive cell. That folds the bands, so the next band can be the same one, brought from another wavevector.", "The remaining notes are on the crystal's structure and ground state.", "Each spin is spread over several atoms or lies between them. The spin density's absolute value adds up to 1.07 μB per formula unit, and the moments within atomic spheres, without their signs, to 0.81. The state that counts as parallel spins has a net moment of 1.00 μB per formula unit.", "Where a spin is spread over several atoms, as here, the gap in r²SCAN was typically about half of HSE06's in our tests.", "By the formula's charges, its Te has a partly filled s shell, so in the real crystal those ions may split into two valences, and have no moments. In our tests the lowest forms of BaBiO₃, SrBiO₃ and BiO₂ had two Bi sites and no moments."], "on_the_method": {"known_error": "We have no test on magnets or on bands as narrow as its electrons' and holes', whose masses depend strongly on the functional, and whose real carriers often hop as small polarons."}}, "run_times": {"this_property": ["r²SCAN single point with band energies, 2 runs (16 atoms, 192 k-points, spin-polarised): 78 s (bands at 1 k-point) and 3.5 min (bands at 78 k-points) on 4 vCPUs (Intel Xeon).", "r²SCAN single point with band energies, 3 runs (16 atoms, 192 k-points, spin-polarised): from 75 s (bands at 300 k-points) to 4.6 min (bands at 320 k-points) on 16 vCPUs (Intel Xeon), summing to 7.3 min.", "BoltzTraP2, band interpolation and Boltzmann transport (16 atoms, 4 bands, 338 irreducible k-points): 5 s on 4 vCPUs (AMD EPYC).", "Together these used 2.3 vCPU-hours."]}}